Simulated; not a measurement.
{"material": "amorphous Si₃₇Al₃₅La₂₈ oxide", "nominal_atomic_percent": {"Al": 13.04, "La": 10.43, "O": 62.76, "Si": 13.78}, "how_its_cells_were_made": "The learned potential PET-MAD-S 1.6 cooled 6 melts of about 102 atoms (starting temperature 3900 to 4400 K) at 85 to 96 K/ps, with its pressure corrected to DFT's, to 45% of their starting temperature, and then to 300 K in a few ps. VASP, in r²SCAN+rVV10 without spin, then relaxed each glass's atoms and volume at 0 K. Springs kept the hot anions from pairing. So fast a quench leaves more disorder than a real glass has, and the composition may really crystallise or unmix.", "cell": "Number 6 of 6. One cell's values scatter about the glass's.", "atoms_in_the_cell": {"Al": 13, "La": 11, "O": 64, "Si": 14}, "structure": {"method": "A learned potential's quench, last relaxed in r²SCAN+rVV10 by our DFT code.", "cubic_cell_side_angstrom": 11.232, "positions_angstrom": {"Al": [[5.25, 8.54, 1.94], [2.24, 8.85, 0.48], [4.72, 7.91, 10.18], [4.72, 4.8, 9.03], [6.04, 10.24, 8.86], [2.66, 2.09, 6.52], [6.37, 4.45, 3.49], [0.3, 1.27, 10.61], [1.77, 4.16, 10.04], [3.14, 1.96, 9.75], [4.7, 9.05, 6.63], [4.78, 1.9, 2.45], [2.22, 7.17, 6.01]], "La": [[10.45, 0.28, 4.87], [4.45, 5.29, 0.91], [10.07, 9.3, 10.69], [7.79, 10.93, 1.83], [7.29, 6.67, 8.03], [2.22, 10.31, 8.32], [1.31, 4.66, 4.22], [7.65, 8.82, 5.01], [6.91, 1.11, 5.87], [10.67, 3.47, 7.44], [11.02, 8.18, 2.96]], "O": [[0.46, 6.11, 2.25], [5.0, 1.14, 4.04], [5.27, 7.45, 0.58], [10.66, 9.06, 7.86], [4.01, 3.17, 6.21], [6.31, 10.8, 10.51], [3.33, 5.6, 2.96], [9.75, 9.56, 1.7], [6.76, 5.85, 2.47], [7.7, 2.15, 9.7], [9.07, 10.93, 8.92], [1.16, 3.33, 2.48], [5.23, 5.14, 7.43], [6.16, 4.29, 9.85], [5.55, 4.93, 4.92], [8.43, 4.53, 10.88], [5.26, 3.57, 2.43], [1.61, 2.43, 10.51], [8.11, 11.09, 4.06], [2.01, 5.34, 0.12], [8.86, 10.46, 6.4], [3.94, 0.67, 10.55], [3.19, 1.33, 1.96], [2.64, 1.46, 8.18], [5.83, 1.21, 1.22], [4.85, 10.12, 1.31], [8.96, 0.29, 11.22], [10.08, 2.26, 3.33], [7.77, 3.49, 3.91], [3.03, 8.51, 6.68], [8.33, 4.33, 8.25], [3.08, 10.49, 3.58], [3.21, 8.88, 10.28], [6.12, 8.03, 6.5], [1.73, 10.26, 1.36], [2.85, 7.81, 1.73], [10.97, 1.56, 0.97], [6.7, 0.14, 7.71], [4.64, 7.92, 3.48], [4.28, 6.28, 9.75], [4.48, 10.07, 8.06], [0.92, 0.75, 3.13], [11.12, 0.29, 7.14], [3.02, 0.52, 5.8], [6.15, 8.46, 9.26], [0.72, 7.83, 0.27], [8.78, 6.84, 1.04], [9.03, 7.45, 6.58], [3.08, 5.63, 5.93], [0.91, 4.49, 8.63], [10.27, 1.92, 9.52], [1.19, 2.82, 5.89], [0.59, 10.83, 10.08], [8.96, 7.03, 9.75], [8.83, 7.27, 3.59], [0.54, 6.97, 6.53], [10.69, 8.98, 5.18], [7.02, 8.53, 2.33], [3.55, 3.7, 9.73], [10.21, 4.42, 4.95], [9.13, 2.16, 5.7], [2.01, 7.44, 4.26], [10.74, 5.55, 11.08], [5.15, 10.2, 5.32]], "Si": [[3.23, 7.2, 3.19], [4.46, 4.72, 6.06], [4.03, 11.2, 4.69], [5.13, 0.09, 0.24], [7.68, 3.79, 9.62], [7.83, 7.06, 2.34], [9.18, 5.96, 10.94], [0.2, 2.09, 2.37], [9.93, 10.55, 7.6], [2.29, 0.09, 2.42], [0.74, 6.19, 0.67], [9.26, 3.23, 4.45], [8.9, 1.08, 9.84], [10.54, 8.02, 6.52]]}}, "density": {"method": "The volume that VASP's r²SCAN+rVV10 gave after the learned potential's quench.", "known_error": "It was 4% from the measured density (root mean square) in 45 oxide glasses and dense films.", "g_per_cm3": 3.86}, "thermal_conductivity": {"method": "Calculated by the harmonic theory of Allen and Feldman, in r²SCAN+rVV10 without spin, by our plane-wave PAW DFT code. That relaxed the cell's atoms again at its volume, to 0.003 eV/Å, and found its force constants by perturbation theory, at 500 eV and Γ. They were interpolated to 4×4×4 wavevectors, with the long-ranged forces of the Born charges. A mode's diffusivity sums its couplings to the others by the heat flux, and we gave that sum's delta function a Gaussian's standard deviation of 1.3 meV, which is four spacings of the lower half of the modes. The modes have Bose–Einstein statistics, and the structure is frozen at every temperature. Anharmonicity, the long free paths of sound waves, any electrons' heat and a film's interfaces are left out.", "known_error": "It usually reads low, and it failed its check on films. For about 55 bulk oxide glasses at room temperature, it gave a median 0.8 of the measured value, and 0.65 to 1.1 for eight in ten. About a quarter of those were measured as diffusivities, which we multiplied by our own heat capacities. For 19 oxide and nitride films the median was 0.8 too, but that range was 0.5 to 1.6, and it predicted the changes between one laboratory's films no better than assuming none. In–Zn and In–Ga–Zn oxides read 0.45 to 0.75, and no oxide of Hf or Zr could be checked. Other temperatures are nearly unchecked, and the cold values can be much lower still, as Si₃N₄'s was at 100 K.", "cautions": ["Some of these results are doubtful; see the notes after them."], "at_300_k_w_per_m_k": 0.772, "along_x_y_and_z_at_300_k_w_per_m_k": [0.731, 0.784, 0.801], "by_temperature_w_per_m_k": {"100 K": 0.392, "150 K": 0.54, "200 K": 0.644, "250 K": 0.718, "300 K": 0.772, "400 K": 0.842, "500 K": 0.884, "600 K": 0.91}, "notes_on_the_results": {"cautions": ["In this cell, some interpolated modes away from Γ are imaginary, and are left out."]}}, "dielectric_response": {"method": "Perturbation theory in r²SCAN+rVV10 by our DFT code, on a shifted 2×2×2 mesh, with the ions' part from the harmonic modes at Γ. One soft mode can dominate that part in a cell.", "known_error": "These weren't themselves checked against measurements. In 356 oxide cells both constants were a median 2% above those of a method in VASP, whose static constant erred by about 25% against measured oxides. That one was 1.6 to 1.8 times too high for five of nine films with much La or Zr, and only 0.4 to 0.6 of the four highest measured constants, those of Nb₂O₅, SrTa₂O₆, LaLuO₃ and a bismuth borate.", "electronic_dielectric_constant": 2.94, "static_dielectric_constant": 11.7, "mean_born_charges_e": {"Al": 2.72, "La": 3.87, "O": -1.91, "Si": 3.17}}, "run_times": ["r²SCAN+rVV10 relaxation, perturbation theory with a field and Allen–Feldman sums in our DFT code (102 atoms): 665 s on 16 vCPUs (AMD EPYC)."]}